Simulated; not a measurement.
{"formula": "La6RuSb2", "space_group": "P-62m", "property": "relaxed structure and formation energy", "method": {"name": "r²SCAN+rVV10", "program": "dft"}, "notes": ["A learned potential took the relaxation's first steps, and DFT finished it. No distortion of lower symmetry was looked for, except any that an order of spins or orbitals brings, so the crystal may be unstable against one.", "The values with spin–orbit coupling rest on a further run, with no atom moved and the spins started along c. All the others leave it out.", "The hull is built from a list of measured and predicted phases of these elements, in the same method. Most of those were relaxed by a learned potential and then loosely by DFT, which in a few left the potential's cell as it was.", "In our tests the cohesive energies of 22 transition metals missed by 0.4 eV per atom on average, and a compound carries its elements' errors in proportion.", "The states at the Fermi level are averaged over about 0.1 eV.", "A label such as La1 counts that element's sites, in the structure's order.", "The formation energy is relative to double hcp La, hcp Ru and rhombohedral Sb.", "Our list of phases has no other structure of this formula, so none was compared.", "r²SCAN+rVV10 can give a metal moments that are too large, or that the real one lacks, and can choose the wrong order."], "caution": "Some of these results are doubtful; see the notes after them.", "values": {"formation_energy_eV_per_atom": -0.788, "energy_above_hull_meV_per_atom": 56, "cohesive_energy_eV_per_atom": 4.97, "band_gap_eV": 0.0, "states_at_fermi_level_per_eV_per_atom": 0.78, "unenhanced_sommerfeld_coefficient_mJ_per_K2_per_mol_of_atoms": 1.84, "density_g_per_cm3": 7.06, "volume_Å3_per_atom": 30.8, "magnetic_order": "ferromagnetic", "kind_of_order_is_decided_in_this_method": true, "net_moment_μB_per_formula_unit": 2.33, "formation_energy_with_spin_orbit_eV_per_atom": -0.79, "band_gap_with_spin_orbit_eV": 0.0, "states_at_fermi_level_with_spin_orbit_per_eV_per_atom": 0.81, "dimensions_of_bonding": 3, "is_polar": false, "nearest_neighbours_Å": {"La–Ru": 2.94, "La–Sb": 3.37}, "neighbours": {"La1": "4 Sb at 3.37 Å, 1 Ru at 3.57 Å and 6 La (2 at 3.74 and 4 at 3.76 Å)", "La2": "2 Ru at 2.94 Å (92° apart), 2 Sb at 3.41 Å and 8 La (2 at 3.54, 2 at 3.74 and 4 at 3.76 Å)", "Ru": "9 La (6 at 2.94 and 3 at 3.57 Å)", "Sb": "9 La (6 at 3.37 and 3 at 3.41 Å)"}, "lowest_mixture_of_other_formulas": [{"formula": "La5RuSb2", "space_group": "Pnma", "share_of_atoms": 0.593, "formation_energy_eV_per_atom": -0.949, "structure_is_from": "Alexandria"}, {"formula": "La2Sb", "space_group": "I4/mmm", "share_of_atoms": 0.222, "formation_energy_eV_per_atom": -1.091, "structure_is_from": "the Materials Project"}, {"formula": "La4Ru", "space_group": "I4_1/amd", "share_of_atoms": 0.185, "formation_energy_eV_per_atom": -0.214, "structure_is_from": "Alexandria"}], "energy_above_that_mixture_meV_per_atom": 56}, "structure": {"cell": {"a": 8.699, "c": 4.23}, "sites": [["La", "3f", 0.4109, 0, 0], ["La", "3g", 0.7653, 0, 0.5], ["Ru", "1a", 0, 0, 0], ["Sb", "2d", "1/3", "2/3", 0.5]], "relaxed_in": "r²SCAN+rVV10", "before_relaxation": {"source": "a calculated one from the Alexandria database", "space_group": "P-62m", "cell": {"a": 8.709, "c": 4.223}, "sites": [["La", "3f", 0.4117, 0, 0], ["La", "3g", 0.7626, 0, 0.5], ["Ru", "1a", 0, 0, 0], ["Sb", "2d", "1/3", "2/3", 0.5]]}}, "notes_on_the_results": {"notes": ["In its magnetic order, a distortion strains the crystal by up to 0.6% and shifts atoms by up to 0.06 Å, which is averaged out in the structure that is given."], "on_the_method": {"known_error": "On compounds with a large volume per atom in our tests, it missed measured formation enthalpies by 0.06 eV per atom and volumes by 1.7% on average. Its competing phases and elements may have used any of our builds. Put on one zero, their energies agreed within 0.13 meV per atom in nine of ten, but about one magnetic run in fifty ended in another state."}}, "run_times": {"relaxation_and_ground_state": ["The learned potential PET-MAD, first guess at the structure, which DFT may not use (9 atoms): 16 s on 4 vCPUs (AMD EPYC).", "r²SCAN+rVV10 single point, 5 runs (9 atoms): from 14 s (144 k-points, light settings) to 43 s (160 k-points, spin-polarised, light settings) on 4 vCPUs (AMD EPYC), summing to 2.9 min.", "r²SCAN+rVV10 single point, 8 runs (spin-polarised): from 19 s (9 atoms, 144 k-points, light settings) to 2.6 min (18 atoms, 216 k-points) on 16 vCPUs (AMD EPYC), summing to 8.0 min.", "r²SCAN+rVV10 relaxation, 3 runs (spin-polarised): from 30 s (9 atoms, 225 k-points, 4 steps) to 4.1 min (18 atoms, 216 k-points, 4 steps) on 16 vCPUs (AMD EPYC), summing to 6.0 min.", "r²SCAN+rVV10 single point with band energies (9 atoms, 432 k-points, bands at 160 k-points, spin-polarised): 86 s on 16 vCPUs (AMD EPYC).", "r²SCAN+rVV10 single point with density of states (9 atoms, 64 k-points, 512-point k-mesh for the density of states, spin-polarised): 35 s on 16 vCPUs (AMD EPYC).", "r²SCAN+rVV10+SOC single point with density of states (9 atoms, 64 k-points, 512-point k-mesh for the density of states): 2.1 min on 16 vCPUs (AMD EPYC).", "Together these used 5.0 vCPU-hours."]}}